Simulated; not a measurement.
{"formula": "TiRu", "space_group": "Pm-3m", "property": "orbital make-up of the electronic states", "method": {"name": "r²SCAN, with Löwdin's projections of the states", "program": "our DFT code", "known_error": "In our tests on 61 crystals, our DFT code and VASP agreed within 0.05 eV on a centre and 1 point on a share nine times in ten, but another choice of orbitals often changes a share by 10 to 60% of itself, and typically moves a centre by 0.1 eV, or by 0.3 for an early metal's d and 0.7 for a metal's p."}, "notes": ["Our DFT code projects the states on free atoms' orbitals, made orthogonal by Löwdin's method, and our own script averages over energy, so counts and shares are approximate.", "A shell's centre is the mean energy of the middle 80% of its filled states, over all its element's atoms, and its marks are the means around their 10% and 90% points. Its count includes its share of the bonds, so a formally empty shell has one too.", "Energies are from the Fermi level, and states are counted down to −12 eV, or −17 for Ti 3d. A shell may have gaps between its marks, so its centre is a mean and needn't be a level. Weight in a distant band can pull a mark far out, and the centre too.", "Densities of states are of both spins, and are converged to about 5%, except beside narrow peaks and in dips. Those at the Fermi level are averaged over about 0.1 eV, so beside a steep edge they take in its tail.", "The rest of the states lies in shells that aren't named, such as most elements' outer s, or in no orbital, as between the atoms. Most metals' empty p shells aren't projected on, so their neighbours' counts and shares take in part of that weight."], "structure": {"cell": {"a": 3.066}, "sites": [["Ti", "1a", 0, 0, 0], ["Ru", "1b", 0.5, 0.5, 0.5]], "relaxed_in": "r²SCAN", "starting_structure": "a measured one from the Crystallography Open Database"}, "values": {"filled_shells": {"Ti 3d": {"electrons_per_atom": 2.7, "centre_eV": -2.75, "lower_mark_eV": -4.5, "upper_mark_eV": -1.0}, "Ru 4d": {"electrons_per_atom": 7.4, "centre_eV": -3.03, "lower_mark_eV": -4.6, "upper_mark_eV": -1.5}}, "states_at_the_fermi_level_per_eV_per_atom": 0.23, "mean_states_per_eV_per_atom_in_ranges_from_the_fermi_level": {"−1.5 to 0 eV": 0.54, "−0.3 to 0 eV": 0.23, "0 to 0.3 eV": 0.23, "0 to 1.5 eV": 1.26}, "shares_at_the_fermi_level_percent": {"Ti 3d": 53, "Ru 4d": 24, "the rest": 23}, "states_at_the_fermi_level_per_eV_per_atom_of_its_element": {"Ti 3d": 0.24, "Ru 4d": 0.11}}, "ground_state": {"method": "r²SCAN", "program": "our DFT code", "energy_above_hull_meV_per_atom": 0, "magnetic_order": "none"}, "notes_on_the_results": {"notes": ["Within 1.5 eV of the Fermi level the density of states, per eV and atom and averaged over about 0.1 eV, is highest (2.72) at +1.10 eV. Within 1.5 eV of the Fermi level it is lowest (0.22) at −0.10 eV."]}, "run_times": {"this_property": ["Our DFT code, r²SCAN single point with density of states (2 atoms, 12×12×12 k-mesh, 21×21×21 k-mesh for the density of states): 7 s on 4 vCPUs (AMD EPYC)."]}}